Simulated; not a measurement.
{"formula": "SrSeO4", "space_group": "P2_1/c", "property": "relaxed structure and ground state", "method": {"name": "r²SCAN+rVV10", "program": "dft", "in_general": "The crystal is relaxed with density functional theory in a plane-wave PAW code, using r²SCAN+rVV10, with spin. That is r²SCAN, a meta-GGA functional, with the nonlocal rVV10 term for dispersion forces. DFT starts from a learned potential's guess (PET-MAD or PET-OMat) where that lies near the starting structure, and from the starting structure too where the guess goes far. A few collinear magnetic orders are tried wherever a moment survives, and the relaxation keeps the starting symmetry unless such an order lowers it. All this is at 0 K, for perfectly ordered crystals, without zero-point energy, spin–orbit coupling or a Hubbard U."}, "values": {"volume_Å3_per_atom": 14.29, "density_g_per_cm3": 4.47, "formation_energy_eV_per_atom": -1.913, "cohesive_energy_eV_per_atom": 4.59, "band_gap_eV": 4.66, "least_direct_gap_eV": 4.68, "magnetic_order": "none"}, "structure": {"cell": {"a": 6.83, "b": 7.308, "c": 8.628, "beta": 127.24}, "sites": [["Sr", "4e", 0.1748, 0.1573, 0.278], ["Se", "4e", 0.3108, 0.6657, 0.1941], ["O", "4e", 0.1167, 0.6607, 0.6154], ["O", "4e", 0.194, 0.504, 0.2482], ["O", "4e", 0.3285, 0.6118, 0.0176], ["O", "4e", 0.4057, 0.2158, 0.1224]], "relaxed_in": "r²SCAN+rVV10", "starting_structure": "a measured one from the Crystallography Open Database", "before_relaxation": {"space_group": "P2_1/c", "cell": {"a": 6.874, "b": 7.34, "c": 8.656, "beta": 127.08}, "sites": [["Sr", "4e", 0.1779, 0.1577, 0.2792], ["Se", "4e", 0.3078, 0.6651, 0.1936], ["O", "4e", 0.1158, 0.6625, 0.6154], ["O", "4e", 0.1932, 0.5052, 0.2484], ["O", "4e", 0.3257, 0.6094, 0.0192], ["O", "4e", 0.412, 0.2167, 0.1248]]}}, "measured": ["Measured at an unlisted temperature: a = 6.874 Å, b = 7.340 Å, c = 8.656 Å and β = 127.08° (Effenberger and Pertlik, Zeitschrift für Kristallographie, 1986; COD 9014342). The relaxed volume is 1.6% smaller. In the measured cell, the relaxed fractional coordinates put every atom within 0.04 Å of its measured place."], "notes_on_the_results": {"notes": ["Relaxed SrSeO₄: space group P2_1/c, 24 atoms in the primitive cell, 14.29 Å³ per atom, 4.47 g/cm³", "Neighbours: Sr has 10 O at 2.55 to 3.25 Å. Se has 4 O (2 at 1.64 and 2 at 1.65 Å) [SeO₄ tetrahedron, angles 104 to 114°]. O1 has 1 Se at 1.65 Å and 3 Sr (1 at 2.62, 1 at 2.70 and 1 at 2.97 Å). O2 has 1 Se at 1.64 Å and 2 Sr at 2.56 and 2.64 Å. O3 has 1 Se at 1.65 Å and 3 Sr (1 at 2.57, 1 at 2.74 and 1 at 3.25 Å). O4 has 1 Se at 1.64 Å and 2 Sr at 2.55 and 2.65 Å. The shortest Sr–Se distance is 3.37 Å.", "Formation energy: −1.913 eV per atom, from fcc Sr (space group Fm-3m, ferromagnetic in r²SCAN+rVV10, unlike the real metal; the moments lower it by about 8 meV per atom), trigonal Se (space group P3_121) and O₂ molecules.", "Magnetism: no moments survive from a start with parallel spins.", "Band gap (r²SCAN+rVV10): 4.66 eV, indirect, from the zone-boundary point k = (0.5, 0, 0) to Γ. The least direct gap is 4.68 eV, at Γ. Here k is in the reciprocal axes of the conventional cell."]}, "run_times": {"this_calculation": ["The learned potential PET-MAD, first guess at the structure, which DFT may not use (24 atoms): 9 s on 4 vCPUs (Intel Xeon).", "r²SCAN+rVV10 single point, 2 runs (24 atoms): 21 s (120 k-points) and 45 s (36 k-points, spin-polarised) on 4 vCPUs (Intel Xeon).", "r²SCAN+rVV10 relaxation (24 atoms, 36 k-points, 6 steps): 26 s on 4 vCPUs (Intel Xeon 6975P-C).", "r²SCAN+rVV10 single point with band energies, 2 runs (24 atoms, 36 k-points): 13 s (bands at 21 k-points) and 31 s (bands at 89 k-points) on 4 vCPUs.", "Together these used 9.7 vCPU-minutes."]}}